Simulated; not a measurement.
{"formula": "ZnO", "space_group": "P6_3mc", "property": "point defect", "of": {"defect": "Li on Zn's site", "site": ["Zn", "2a", 0, 0, 0]}, "method": {"name": "DD-RSH-CAM supercell at one k-point, with the atoms held where r²SCAN left them after a search in PBEsol, and corrected for its size", "program": "VASP 6.6.1, with our DFT code for the band gap and the permittivities, and pydefect 0.10.1 for the correction", "known_error": "Four deep acceptors' levels were 0.4 to 1.2 eV deeper than measured."}, "notes": ["Only the nearest neighbours are listed, so longer bonds may be left out.", "In our tests on nine oxides of Zn, Cd or main-group metals, DD-RSH-CAM's gap was always wider than the measured one, by 0.7 eV on average. So this gap may be too wide, and levels may lie nearer one edge or both than is given.", "The remaining notes are on the crystal's structure and ground state.", "A crystal with this formula and space group has been made, but this one began from another, predicted structure, and needn't have the same arrangement of atoms.", "The gap of an oxide of Zn, Cd, In or tetravalent Sn in r²SCAN is often half the real one."], "caution": "Some of these results are doubtful; see the notes after them.", "values": {"host_band_gap_eV": 3.78, "stable_charges": [0, -1], "transition_levels": [{"charges": "0/-1", "above_valence_band_eV": null, "below_conduction_band_eV": null}]}, "structure": {"cell": {"a": 3.224, "c": 15.732}, "sites": [["Zn", "2a", 0, 0, 0], ["Zn", "2b", "1/3", "2/3", 0.1665], ["Zn", "2b", "1/3", "2/3", 0.8333], ["O", "2a", 0, 0, 0.1252], ["O", "2b", "1/3", "2/3", 0.292], ["O", "2b", "1/3", "2/3", 0.9588]], "relaxed_in": "r²SCAN", "starting_structure": "a calculated one from the Open Quantum Materials Database"}, "ground_state": {"method": "r²SCAN", "program": "our DFT code", "energy_above_hull_meV_per_atom": 6, "magnetic_order": "none"}, "notes_on_the_results": {"notes": ["Charges from +1 to −1 were calculated, in a supercell of 108 atoms whose images lie 9.7 Å apart. There, at one mean-value k-point, away from Γ, VASP relaxed ten defect structures with PBEsol, and then, with r²SCAN, the best at each charge that the defect held. A relaxation stops, often at its first step in the second functional, once it is predicted to gain under 4 meV more in the first or 8 meV in the second, and that gain is counted. One that runs out of steps may have up to 50 meV left. The size correction (after Kumagai and Oba) uses a static permittivity of 9.1 to 9.4 by axis. Of three sites it is on the one that is lowest at a charge of −1, by 0.01 and 0.03 eV in PBEsol. Its other charges were started only there, and on another site its levels may differ.", "VASP then ran DD-RSH-CAM on three of the defect's structures and on the perfect cell, with the atoms held. Those are the states that were stable in r²SCAN or might become so, and the hybrid hasn't tested any other charge. The valence-band top is the perfect cell's highest level, moved by r²SCAN's step from its k-point to the true top, and the gap of 3.8 eV is DD-RSH-CAM's by our DFT code. DD-RSH-CAM's share of exact exchange falls from 100% at short range to 22% at long range, which is the inverse of the crystal's electronic permittivity, and is half way between at 0.3 Å.", "A carrier that is widely spread in r²SCAN isn't shown to be localised in the hybrid. In so small a cell its exchange with itself and the size correction then make its level too deep, so that isn't settled. In our tests such acceptors came out 0.15 to 0.35 eV deeper than measured.", "As the Fermi level rises through the gap, the defect's charge goes from 0 to −1. (0/−1) isn't settled, and came out 0.86 eV above the valence-band top and 2.93 eV below the conduction-band bottom. No positive state was found to be stable in the gap (though the crossing (+1/0) lies only 0.07 eV inside the valence band).", "Counting from the valence-band top, the study from r²SCAN's energies, in HSE06's gap of 2.4 eV, has (0/−1) not settled.", "At a charge of −1, it has 4 O at 1.96 Å, where Zn had 4 O at 1.97 Å. At a charge of 0, with one unpaired electron and 49% of the atoms' spin on three O, it has 4 O at 1.97 Å, where Zn had 4 O at 1.97 Å.", "At a charge of 0 the structure wasn't relaxed in the hybrid, and may spread the hole too far in so polar a crystal, so its level may be deeper.", "The remaining notes are on the crystal's structure and ground state.", "The crystal lies 6 meV per atom above another structure of this formula, a measured one (COD 2300450) in space group P6_3mc too but with its atoms arranged differently."]}, "run_times": {"this_property": ["Our DFT code, r²SCAN DFPT permittivity and Born charges with their ground state (12 atoms, 200 k-points, 675-point k-mesh for the density and further k-points of its own for the field's response): 50 s on 16 vCPUs (AMD EPYC).", "Our DFT code, RPA@r²SCAN dielectric matrix at one q-point with its ground state (12 atoms, 9 k-points, 1,271 empty bands, 150 eV screening cutoff): 38 s on 16 vCPUs (AMD EPYC).", "Our DFT code, DD-RSH-CAM single point (12 atoms, 162 k-points): 45 s on 16 vCPUs (AMD EPYC).", "Our DFT code, r²SCAN single point (12 atoms, 98 k-points): 8 s on 4 vCPUs (AMD EPYC).", "Our DFT code, HSE06 single point (12 atoms, 162 k-points): 40 s on 16 vCPUs (AMD EPYC).", "Our DFT code, r²SCAN single point with band energies (12 atoms, 162 k-points, bands at 4 k-points): 9 s on 4 vCPUs (AMD EPYC).", "Our DFT code, r²SCAN DFPT Γ-point phonons, permittivity and Born charges with their ground state (12 atoms, 200 k-points, 675-point k-mesh for the density and further k-points of its own for the field's response): 90 s on 16 vCPUs (AMD EPYC).", "pydefect, finite-size charge corrections, 15 runs: 3 to 5 s each on 4 vCPUs (AMD EPYC), summing to 52 s.", "Its runs, timed or not, include those on the perfect crystal, and the semilocal search for the defect's structures."]}}